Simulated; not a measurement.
{"formula": "Ga2(TeO3)3·3H2O", "space_group": "R3c", "property": "relaxed structure and formation energy", "method": {"name": "r²SCAN", "program": "dft", "known_error": "On oxides and halides in our tests, it missed measured formation enthalpies by 0.07 eV per atom and volumes by 1% on average. Its competing phases and elements may have used any of our builds. Put on one zero, their energies agreed within 0.13 meV per atom in nine of ten, but about one magnetic run in fifty ended in another state."}, "notes": ["The values with spin–orbit coupling rest on a further run, with no atom moved. All the others leave it out.", "The hull is built from a list of measured and predicted phases of these elements, in the same method. Most of those were relaxed by a learned potential and then loosely by DFT, which in a few left the potential's cell as it was.", "The formation energy leaves out zero-point energy, which matters with so much hydrogen.", "A label such as Ga1 counts that element's sites, in the structure's order.", "Our list of phases has no other structure of this formula, so none was compared.", "The gap in r²SCAN is typically 20 to 30% too narrow, by our tests."], "structure": {"cell": {"a": 9.426, "c": 19.971}, "sites": [["Ga", "6a", 0, 0, 0], ["Ga", "6a", 0, 0, 0.2449], ["H", "18b", 0.038, 0.4534, 0.1151], ["H", "18b", 0.1034, 0.1854, 0.393], ["Te", "18b", 0.1488, 0.3882, 0.2865], ["O", "18b", 0.0433, 0.1819, 0.4337], ["O", "18b", 0.0364, 0.1915, 0.7992], ["O", "18b", 0.177, 0.4785, 0.7165], ["O", "18b", 0.1775, 0.4839, 0.8551]], "relaxed_in": "r²SCAN", "before_relaxation": {"source": "a measured one from the Crystallography Open Database", "space_group": "R3c", "cell": {"a": 9.54, "c": 20.347}, "sites": [["Ga", "6a", 0, 0, 0], ["Ga", "6a", 0, 0, 0.2424], ["H", "18b", 0.0447, 0.4513, 0.126], ["H", "18b", 0.0743, 0.1997, 0.3958], ["Te", "18b", 0.1518, 0.3897, 0.2852], ["O", "18b", 0.0292, 0.184, 0.4379], ["O", "18b", 0.048, 0.1896, 0.7966], ["O", "18b", 0.1732, 0.4808, 0.7188], ["O", "18b", 0.1809, 0.4822, 0.8534]]}}, "values": {"formation_energy_eV_per_atom": -1.275, "energy_above_hull_meV_per_atom": 15, "cohesive_energy_eV_per_atom": 3.91, "band_gap_eV": 4.4, "gap_is_direct": false, "least_direct_gap_eV": 4.41, "density_g_per_cm3": 4.67, "volume_Å3_per_atom": 11.14, "magnetic_order": "none", "formation_energy_with_spin_orbit_eV_per_atom": -1.268, "band_gap_with_spin_orbit_eV": 4.36, "least_direct_gap_with_spin_orbit_eV": 4.37, "dimensions_of_bonding": 3, "is_polar": true, "nearest_neighbours_Å": {"H–O": 0.98, "Te–O": 1.88, "Ga–O": 1.92}, "neighbours": {"Ga1 and Ga2": "6 O at 1.92 to 2.04 Å [GaO₆ octahedron, angles 82 to 96°]", "H1 and H2": "1 O at 0.98 to 0.99 Å, facing 1 O at 1.86 to 1.93 Å (O–H···O 160 to 172°)", "Te": "3 O (1 at 1.88, 1 at 1.89 and 1 at 1.90 Å) [TeO₃ trigonal pyramid]", "O1": "2 H at 0.98 and 0.99 Å (108° apart) and 1 Ga at 2.04 Å", "O2": "1 H at 1.86 Å (bonded to another atom), 1 Te at 1.90 Å and 1 Ga at 1.98 Å (Te–O–Ga 117°)", "O3 and O4": "1 Te at 1.88 to 1.89 Å and 1 Ga at 1.92 to 1.97 Å (Te–O–Ga 122 to 124°)"}, "lowest_mixture_of_other_formulas": [{"formula": "Ga(OH)3", "space_group": "R-3", "share_of_atoms": 0.609, "formation_energy_eV_per_atom": -1.44, "structure_is_from": "the Materials Project"}, {"formula": "TeO2", "space_group": "P4_32_12", "share_of_atoms": 0.391, "formation_energy_eV_per_atom": -1.056, "structure_is_from": "the Materials Project"}], "energy_above_that_mixture_meV_per_atom": 15}, "measured": ["Measured at 295 K: a = 9.540 Å and c = 20.347 Å (Weil and Stöger, Acta Crystallographica E, 2007; COD 2216661). The relaxed volume is 4.2% smaller. In the measured cell, the relaxed fractional coordinates put every atom but H within 0.17 Å of its measured place, and every H within 0.37 Å. A measured place of H is often rough, above all where it was found with X-rays, which hardly see H and put it too near the atom that it is bonded to.", "Measured: volume 11.62 Å³/atom (295 K, diffraction)."], "notes_on_the_results": {"notes": ["DFT reaches this structure both by itself and after a learned potential has taken the relaxation's first steps. No distortion of lower symmetry was looked for, except any that an order of spins or orbitals brings, so the crystal may be unstable against one.", "Through its 6 O, Ga1 shares corners with 3 Te. Through its 6 O, Ga2 shares corners with 6 Te. Through its 3 O, Te shares corners with 3 Ga.", "The formation energy is relative to α-Ga, H₂ molecules, trigonal Te and O₂ molecules.", "The relaxed crystal is itself among the listed phases, one from the Materials Project, and the Materials Project or the COD lists a sample in its space group.", "No moments survive from a start with parallel spins.", "The band gap is indirect, from a point near k = (0.4, 0, 0.4) to a point near k = (0, 0, 0.4). The least direct gap lies at a point near k = (0, 0, 0.4). Here k is in the reciprocal axes of the conventional cell."]}, "run_times": {"relaxation_and_ground_state": ["The learned potential PET-MAD, first guess at the structure, which DFT may not use (46 atoms): 20 s on 4 vCPUs (AMD EPYC).", "r²SCAN single point, 3 runs (46 atoms): from 14 s (3×3×3 k-mesh, spin-polarised) to 19 s (80 k-points) on 16 vCPUs (AMD EPYC), summing to 48 s.", "r²SCAN single point (46 atoms, 16 k-points): 16 s on 4 vCPUs (AMD EPYC).", "r²SCAN relaxation, 2 runs (46 atoms): 16 s (16 k-points, 6 steps) and 19 s (3×3×3 k-mesh, 7 steps) on 16 vCPUs (AMD EPYC).", "r²SCAN single point with band energies, 2 runs (46 atoms, 3×3×3 k-mesh): 22 s (bands at 25 k-points) and 26 s (bands at 36 k-points) on 16 vCPUs (AMD EPYC).", "r²SCAN+SOC single point with band energies (46 atoms, 16 k-points, bands at 12 k-points): 35 s on 16 vCPUs (AMD EPYC).", "Together these used 47 vCPU-minutes."]}}